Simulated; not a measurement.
{"material": "amorphous B₀.₉Si₀.₁O₁.₁₃N₀.₂₈ on GaAs", "family": "amorphous insulators on silicon, germanium and other cubic channels", "design": {"channel": "GaAs", "host": "B", "guest": "Si", "share": 0.1, "nitrogen": 0.2}, "what": "one periodic stack of amorphous B₀.₉Si₀.₁O₁.₁₃N₀.₂₈ and GaAs(001), with two interfaces", "formula": "Ga48As40B64N22O89Si7", "method": "A stack is periodic, with two abrupt interfaces on GaAs(001), and has no native oxide, interlayer, hydrogen or fixed charge. Both of the channel's faces end in Ga. The insulator has just enough extra anions to take the electrons of the faces' cut bonds. The insulator was melted and quenched between the faces by the learned potential PET-MAD, with every mass set to 25 u, under restraints that keep the channel whole, its back bonds free of anions, the anions apart and the film unpolarised. Then r²SCAN relaxed it for up to about eight steps at one k-point, with the channel's inner planes held, and lined up the two sides by the potentials at their atoms. The insulator's edges are medians over 6 cells of the glass alone, which PET-MAD quenched and r²SCAN relaxed. They are from PBE0 with 1/ε∞ of exact exchange, in one snapshot of PET-MAD's zero-point and 300 K vibrations. The channel's edges are HSE06's at r²SCAN's lattice, with the valence edge raised as spin–orbit coupling raises r²SCAN's. The code is our DFT code, but for the channel's lattice and spin–orbit shift and the glass's ε∞, which are VASP's.", "check_against_measurements": {"summary": "This method failed its check, against internal photoemission from one group on 12 channels and photoemission from seven groups on silicon. Between channels, a change in the insulator's conduction edge over the channel's valence edge was 0.68 eV off (root mean square), where 0.5 was allowed and predicting no change gives 0.70. A change of insulator was 0.69 eV off for electrons, against 0.64, and 0.87 for holes, against 0.92. Without silica, both were about twice as far off as predicting no change. Against internal photoemission, the conduction edges of insulators other than silica lay 0.5 eV too low on silicon, on average, and 0.5 eV too high on germanium. Barriers for holes were 0.7 eV too high on average, and Al₂O₃'s and HfO₂'s on silicon 0.9 to 2.3 eV too high. Nine of the alloy channels weren't compared, SiGe among them. The channel's gap, which the barrier for electrons subtracts, is unchecked, as are the density, the permittivity and the bonds.", "properties": {}}, "caveats": ["The potential feels no long-range field, and it sets where the ions near the interface end up, and so the interface's dipole. Melting eight pairs again in r²SCAN moved their mean barriers by up to 0.7 eV, and the standard errors leave that out.", "A stack has a gap if r²SCAN gives it over 0.3 eV at its one k-point. The others are averaged in, and the mean is unsound if they are the majority.", "By our own rule, a cell is partly crystallised if its cations' strongest Bragg peak is over half a perfect crystal's. Glassy ones have 0.15 to 0.4 of it, and some lie between.", "The hybrid's gaps of these glasses can miss those of real films by about 2 eV either way. Silica's is 9.9 eV against a measured 8.9 (Afanas'ev and Stesmans, 2000)."], "this_stack": {"electron_barrier_ev": 4.671, "hole_barrier_ev": 2.566, "r2scan_gap_at_one_k_point_ev": 0.125}, "mean_of_all_stacks": {"electron_barrier_ev": 4.217, "hole_barrier_ev": 3.019, "percent_with_a_gap": 50.0}, "partly_crystallised": false, "strongest_bragg_peak_of_the_cations": 0.134, "mean_atom_of_the_channel_faces": {"bonds_to_insulator_anions": 1.875, "bonds_to_insulator_cations": 0.0, "bonds_along_the_face": 0.0, "share_with_under_four_bonds": 0.125}, "largest_force_left_ev_angstrom": 0.215, "quench_ps": 14.1, "structure_from_learned_potential": {"lattice_angstrom": [[11.336, 0.0, 0.0], [0.0, 11.336, 0.0], [0.0, 0.0, 33.426]], "sites_fractional": [["Ga", 0.9667, 0.975, 0.4075], ["Ga", 0.2766, 0.2789, 0.4251], ["Ga", 0.0328, 0.518, 0.4301], ["Ga", 0.2332, 0.7455, 0.4291], ["Ga", 0.5155, 0.9984, 0.408], ["Ga", 0.7228, 0.2102, 0.4525], ["Ga", 0.4834, 0.502, 0.415], ["Ga", 0.7814, 0.7705, 0.4184], ["As", 0.1324, 0.383, 0.3834], ["As", 0.3811, 0.1392, 0.3789], ["As", 0.1337, 0.8763, 0.38], ["As", 0.3589, 0.6367, 0.3801], ["As", 0.627, 0.3681, 0.3862], ["As", 0.8633, 0.1429, 0.3844], ["As", 0.6425, 0.8691, 0.3738], ["As", 0.8816, 0.613, 0.3832], ["Ga", 0.0014, 0.2514, 0.3413], ["Ga", 0.2531, 0.0068, 0.339], ["Ga", 0.0009, 0.7467, 0.3401], ["Ga", 0.2491, 0.5028, 0.3383], ["Ga", 0.5085, 0.2603, 0.3384], ["Ga", 0.7607, 0.0102, 0.3373], ["Ga", 0.4983, 0.7482, 0.3386], ["Ga", 0.7452, 0.4964, 0.3416], ["As", 0.125, 0.125, 0.2968], ["As", 0.375, 0.375, 0.2968], ["As", 0.125, 0.625, 0.2968], ["As", 0.375, 0.875, 0.2968], ["As", 0.625, 0.125, 0.2968], ["As", 0.875, 0.375, 0.2968], ["As", 0.625, 0.625, 0.2968], ["As", 0.875, 0.875, 0.2968], ["Ga", 0.0, 0.0, 0.2544], ["Ga", 0.25, 0.25, 0.2544], ["Ga", 0.0, 0.5, 0.2544], ["Ga", 0.25, 0.75, 0.2544], ["Ga", 0.5, 0.0, 0.2544], ["Ga", 0.75, 0.25, 0.2544], ["Ga", 0.5, 0.5, 0.2544], ["Ga", 0.75, 0.75, 0.2544], ["As", 0.125, 0.375, 0.212], ["As", 0.375, 0.125, 0.212], ["As", 0.125, 0.875, 0.212], ["As", 0.375, 0.625, 0.212], ["As", 0.625, 0.375, 0.212], ["As", 0.875, 0.125, 0.212], ["As", 0.625, 0.875, 0.212], ["As", 0.875, 0.625, 0.212], ["Ga", 0.0, 0.25, 0.1696], ["Ga", 0.25, 0.0, 0.1696], ["Ga", 0.0, 0.75, 0.1696], ["Ga", 0.25, 0.5, 0.1696], ["Ga", 0.5, 0.25, 0.1696], ["Ga", 0.75, 0.0, 0.1696], ["Ga", 0.5, 0.75, 0.1696], ["Ga", 0.75, 0.5, 0.1696], ["As", 0.125, 0.125, 0.1272], ["As", 0.375, 0.375, 0.1272], ["As", 0.125, 0.625, 0.1272], ["As", 0.375, 0.875, 0.1272], ["As", 0.625, 0.125, 0.1272], ["As", 0.875, 0.375, 0.1272], ["As", 0.625, 0.625, 0.1272], ["As", 0.875, 0.875, 0.1272], ["Ga", 0.9992, 0.9998, 0.0824], ["Ga", 0.2499, 0.2448, 0.0858], ["Ga", 0.9961, 0.5022, 0.0863], ["Ga", 0.243, 0.7576, 0.0865], ["Ga", 0.503, 0.9997, 0.0821], ["Ga", 0.7499, 0.2443, 0.0846], ["Ga", 0.5027, 0.5025, 0.0875], ["Ga", 0.7465, 0.7536, 0.0816], ["As", 0.1104, 0.361, 0.0483], ["As", 0.3685, 0.1208, 0.0392], ["As", 0.1276, 0.8735, 0.0372], ["As", 0.3737, 0.6321, 0.0499], ["As", 0.6209, 0.3754, 0.0449], ["As", 0.868, 0.1169, 0.0401], ["As", 0.6249, 0.8812, 0.0345], ["As", 0.876, 0.6232, 0.0407], ["Ga", 0.9791, 0.2558, 0.9995], ["Ga", 0.2635, 0.9832, 0.9918], ["Ga", 0.0248, 0.7203, 0.9979], ["Ga", 0.2454, 0.4908, 0.0193], ["Ga", 0.4692, 0.2779, 0.0043], ["Ga", 0.7626, 0.0026, 0.9868], ["Ga", 0.4757, 0.7575, 0.0012], ["Ga", 0.7816, 0.4573, 0.0044], ["O", 0.8314, 0.9116, 0.8134], ["B", 0.5318, 0.3925, 0.5531], ["N", 0.5104, 0.1838, 0.7624], ["O", 0.5607, 0.8147, 0.8188], ["N", 0.1614, 0.5373, 0.8233], ["N", 0.1891, 0.6005, 0.6616], ["B", 0.8016, 0.93, 0.6289], ["O", 0.3221, 0.4812, 0.6277], ["Si", 0.6356, 0.6968, 0.8243], ["O", 0.0878, 0.9476, 0.7721], ["B", 0.9637, 0.2311, 0.5612], ["O", 0.9732, 0.7801, 0.7912], ["N", 0.781, 0.699, 0.8094], ["B", 0.6066, 0.103, 0.5543], ["B", 0.4148, 0.9385, 0.6259], ["B", 0.8236, 0.7085, 0.5012], ["O", 0.4568, 0.6781, 0.5454], ["B", 0.5223, 0.7387, 0.5726], ["B", 0.1147, 0.4176, 0.8251], ["B", 0.2238, 0.6788, 0.7441], ["O", 0.7035, 0.9497, 0.8685], ["O", 0.2336, 0.1094, 0.5253], ["B", 0.4124, 0.1941, 0.7344], ["B", 0.3594, 0.6113, 0.5393], ["O", 0.754, 0.1184, 0.9492], ["B", 0.2574, 0.1613, 0.4895], ["B", 0.0984, 0.2268, 0.6165], ["O", 0.1581, 0.2104, 0.9058], ["B", 0.0049, 0.8655, 0.7632], ["B", 0.1457, 0.1341, 0.552], ["N", 0.4572, 0.3477, 0.5196], ["B", 0.861, 0.7958, 0.8064], ["O", 0.02, 0.7182, 0.6748], ["B", 0.1352, 0.694, 0.6832], ["B", 0.5131, 0.5452, 0.6807], ["B", 0.0488, 0.6842, 0.9169], ["O", 0.6217, 0.4753, 0.9475], ["B", 0.7653, 0.9868, 0.8355], ["O", 0.5515, 0.2789, 0.9577], ["N", 0.6068, 0.5771, 0.713], ["Si", 0.0283, 0.2528, 0.7679], ["O", 0.7531, 0.101, 0.823], ["B", 0.0174, 0.6475, 0.5981], ["B", 0.0533, 0.3112, 0.6853], ["O", 0.0996, 0.0513, 0.7103], ["O", 0.3456, 0.01, 0.6024], ["N", 0.5433, 0.1363, 0.5195], ["O", 0.2522, 0.7059, 0.7834], ["B", 0.7046, 0.4691, 0.5161], ["B", 0.3896, 0.8878, 0.4675], ["O", 0.3794, 0.8275, 0.6373], ["O", 0.6221, 0.5467, 0.502], ["N", 0.6632, 0.386, 0.5456], ["B", 0.7512, 0.3058, 0.5539], ["B", 0.0743, 0.2799, 0.8886], ["B", 0.5413, 0.3849, 0.9404], ["O", 0.0041, 0.2904, 0.722], ["O", 0.4877, 0.6321, 0.9657], ["O", 0.421, 0.8835, 0.4284], ["B", 0.1097, 0.0479, 0.7506], ["O", 0.9674, 0.4642, 0.5465], ["O", 0.0831, 0.1672, 0.9719], ["O", 0.9126, 0.1975, 0.7897], ["O", 0.7724, 0.5111, 0.773], ["B", 0.2485, 0.0666, 0.6168], ["O", 0.3591, 0.0847, 0.7399], ["O", 0.7533, 0.2891, 0.9054], ["O", 0.6101, 0.1406, 0.897], ["O", 0.183, 0.1943, 0.4605], ["B", 0.6358, 0.6253, 0.4712], ["B", 0.4296, 0.4176, 0.6223], ["O", 0.5836, 0.187, 0.6679], ["N", 0.785, 0.7183, 0.6938], ["B", 0.138, 0.1056, 0.6767], ["N", 0.1073, 0.655, 0.4482], ["O", 0.5811, 0.8327, 0.5573], ["O", 0.269, 0.5251, 0.9333], ["B", 0.4131, 0.8758, 0.929], ["O", 0.4898, 0.9579, 0.776], ["B", 0.0444, 0.7134, 0.4786], ["O", 0.3931, 0.2701, 0.7047], ["O", 0.5321, 0.7082, 0.6121], ["B", 0.0119, 0.4294, 0.5834], ["O", 0.3806, 0.8678, 0.9701], ["B", 0.8643, 0.7918, 0.9375], ["O", 0.4393, 0.4165, 0.9201], ["B", 0.2511, 0.7508, 0.8966], ["O", 0.9015, 0.6815, 0.5969], ["O", 0.2565, 0.6263, 0.5601], ["B", 0.8621, 0.339, 0.9005], ["B", 0.8292, 0.7572, 0.5779], ["O", 0.0875, 0.7993, 0.5035], ["B", 0.7088, 0.7027, 0.9031], ["O", 0.682, 0.0085, 0.5515], ["O", 0.8126, 0.4701, 0.4993], ["O", 0.5163, 0.9338, 0.9202], ["O", 0.8778, 0.4602, 0.8942], ["Si", 0.631, 0.5157, 0.7605], ["B", 0.7069, 0.1812, 0.9188], ["N", 0.9652, 0.7206, 0.9459], ["O", 0.2397, 0.8319, 0.5489], ["O", 0.9438, 0.8697, 0.7282], ["N", 0.4201, 0.6325, 0.6692], ["Si", 0.4826, 0.2913, 0.6672], ["B", 0.7953, 0.1798, 0.7953], ["O", 0.3791, 0.4075, 0.452], ["O", 0.0794, 0.3656, 0.791], ["O", 0.8859, 0.37, 0.9782], ["B", 0.59, 0.5938, 0.9504], ["O", 0.453, 0.9542, 0.495], ["O", 0.0042, 0.4339, 0.4762], ["B", 0.4467, 0.7258, 0.6412], ["O", 0.9035, 0.5283, 0.8285], ["B", 0.351, 0.445, 0.9455], ["B", 0.933, 0.4524, 0.5074], ["B", 0.6019, 0.2696, 0.7675], ["B", 0.1396, 0.621, 0.855], ["O", 0.4098, 0.2897, 0.6256], ["O", 0.6776, 0.6717, 0.9415], ["N", 0.0452, 0.5257, 0.6093], ["B", 0.5132, 0.9229, 0.814], ["N", 0.5145, 0.4358, 0.6608], ["N", 0.0245, 0.305, 0.5917], ["N", 0.842, 0.2406, 0.5548], ["O", 0.9584, 0.2655, 0.899], ["N", 0.1736, 0.7167, 0.9289], ["B", 0.46, 0.226, 0.5091], ["O", 0.4929, 0.9999, 0.8449], ["B", 0.5302, 0.0438, 0.4883], ["N", 0.1693, 0.1413, 0.5943], ["N", 0.2837, 0.8259, 0.476], ["B", 0.6983, 0.6517, 0.7024], ["O", 0.5741, 0.5934, 0.7974], ["O", 0.2239, 0.0465, 0.6562], ["B", 0.3953, 0.4301, 0.4934], ["O", 0.3499, 0.8206, 0.9001], ["O", 0.4893, 0.4464, 0.5847], ["O", 0.2242, 0.7072, 0.8602], ["N", 0.034, 0.6155, 0.8804], ["O", 0.8903, 0.897, 0.6534], ["B", 0.4593, 0.0655, 0.7634], ["O", 0.877, 0.8837, 0.4384], ["O", 0.376, 0.1881, 0.4812], ["Si", 0.6126, 0.0903, 0.6336], ["O", 0.5692, 0.6239, 0.439], ["B", 0.2027, 0.6121, 0.9504], ["O", 0.5948, 0.158, 0.5905], ["O", 0.8317, 0.8758, 0.9638], ["B", 0.2083, 0.59, 0.7882], ["Si", 0.9063, 0.7983, 0.6883], ["O", 0.2013, 0.5561, 0.748], ["O", 0.5254, 0.9761, 0.6364], ["O", 0.2347, 0.0527, 0.944], ["Si", 0.5795, 0.0082, 0.8837], ["O", 0.7287, 0.709, 0.4723], ["O", 0.1932, 0.751, 0.7141], ["O", 0.8084, 0.768, 0.9006], ["O", 0.0331, 0.156, 0.539], ["O", 0.7429, 0.034, 0.6374], ["O", 0.6387, 0.6659, 0.8721], ["O", 0.9281, 0.68, 0.4861], ["O", 0.572, 0.3858, 0.7597], ["O", 0.151, 0.5956, 0.9874], ["O", 0.0709, 0.4236, 0.6729], ["B", 0.6756, 0.8992, 0.5679], ["B", 0.1032, 0.5107, 0.6472], ["B", 0.2065, 0.8245, 0.509], ["O", 0.5896, 0.0631, 0.4532], ["N", 0.0922, 0.2151, 0.6597], ["B", 0.1552, 0.1437, 0.9408], ["B", 0.9359, 0.5346, 0.8686], ["O", 0.1083, 0.3646, 0.8617], ["O", 0.0981, 0.7332, 0.5891], ["O", 0.1283, 0.1511, 0.7711], ["O", 0.793, 0.7321, 0.5388], ["B", 0.3106, 0.572, 0.6537], ["N", 0.7704, 0.8586, 0.5942], ["B", 0.1997, 0.731, 0.5676], ["O", 0.3467, 0.398, 0.9843], ["O", 0.7177, 0.2492, 0.7755], ["O", 0.358, 0.5359, 0.5071], ["B", 0.8238, 0.5774, 0.8028]]}, "structure_after_r2scan": {"lattice_angstrom": [[11.336, 0.0, 0.0], [0.0, 11.336, 0.0], [0.0, 0.0, 33.426]], "sites_fractional": [["Ga", 0.9641, 0.9722, 0.4101], ["Ga", 0.2783, 0.2686, 0.427], ["Ga", 0.0297, 0.5053, 0.4311], ["Ga", 0.2329, 0.7336, 0.4308], ["Ga", 0.5172, 0.989, 0.4126], ["Ga", 0.7756, 0.091, 0.4786], ["Ga", 0.4806, 0.4923, 0.4187], ["Ga", 0.7788, 0.7671, 0.4214], ["As", 0.1336, 0.3742, 0.3842], ["As", 0.3859, 0.1326, 0.3814], ["As", 0.131, 0.8725, 0.3811], ["As", 0.3607, 0.63, 0.3804], ["As", 0.6281, 0.3685, 0.3845], ["As", 0.8652, 0.1417, 0.3836], ["As", 0.6421, 0.8649, 0.3752], ["As", 0.8811, 0.6119, 0.3846], ["Ga", 0.0019, 0.2512, 0.3412], ["Ga", 0.2536, 0.0058, 0.3406], ["Ga", 0.9982, 0.7447, 0.3408], ["Ga", 0.2468, 0.4982, 0.3392], ["Ga", 0.507, 0.256, 0.3393], ["Ga", 0.7583, 0.0082, 0.3385], ["Ga", 0.4981, 0.7463, 0.3395], ["Ga", 0.7466, 0.4978, 0.3417], ["As", 0.125, 0.125, 0.2968], ["As", 0.375, 0.375, 0.2968], ["As", 0.125, 0.625, 0.2968], ["As", 0.375, 0.875, 0.2968], ["As", 0.625, 0.125, 0.2968], ["As", 0.875, 0.375, 0.2968], ["As", 0.625, 0.625, 0.2968], ["As", 0.875, 0.875, 0.2968], ["Ga", 0.0, 0.0, 0.2544], ["Ga", 0.25, 0.25, 0.2544], ["Ga", 0.0, 0.5, 0.2544], ["Ga", 0.25, 0.75, 0.2544], ["Ga", 0.5, 0.0, 0.2544], ["Ga", 0.75, 0.25, 0.2544], ["Ga", 0.5, 0.5, 0.2544], ["Ga", 0.75, 0.75, 0.2544], ["As", 0.125, 0.375, 0.212], ["As", 0.375, 0.125, 0.212], ["As", 0.125, 0.875, 0.212], ["As", 0.375, 0.625, 0.212], ["As", 0.625, 0.375, 0.212], ["As", 0.875, 0.125, 0.212], ["As", 0.625, 0.875, 0.212], ["As", 0.875, 0.625, 0.212], ["Ga", 0.0, 0.25, 0.1696], ["Ga", 0.25, 0.0, 0.1696], ["Ga", 0.0, 0.75, 0.1696], ["Ga", 0.25, 0.5, 0.1696], ["Ga", 0.5, 0.25, 0.1696], ["Ga", 0.75, 0.0, 0.1696], ["Ga", 0.5, 0.75, 0.1696], ["Ga", 0.75, 0.5, 0.1696], ["As", 0.125, 0.125, 0.1272], ["As", 0.375, 0.375, 0.1272], ["As", 0.125, 0.625, 0.1272], ["As", 0.375, 0.875, 0.1272], ["As", 0.625, 0.125, 0.1272], ["As", 0.875, 0.375, 0.1272], ["As", 0.625, 0.625, 0.1272], ["As", 0.875, 0.875, 0.1272], ["Ga", 0.0004, 0.9991, 0.0823], ["Ga", 0.2514, 0.244, 0.0851], ["Ga", 0.9967, 0.5013, 0.0857], ["Ga", 0.2385, 0.7607, 0.0872], ["Ga", 0.5033, 0.0028, 0.0827], ["Ga", 0.7527, 0.2411, 0.085], ["Ga", 0.5019, 0.5034, 0.0877], ["Ga", 0.7477, 0.7535, 0.0818], ["As", 0.1119, 0.3596, 0.0472], ["As", 0.3724, 0.1221, 0.0377], ["As", 0.1265, 0.8725, 0.0369], ["As", 0.3684, 0.6334, 0.0523], ["As", 0.6261, 0.3754, 0.0478], ["As", 0.8698, 0.1144, 0.0397], ["As", 0.63, 0.8885, 0.0372], ["As", 0.8726, 0.6187, 0.0403], ["Ga", 0.982, 0.2515, 0.9987], ["Ga", 0.269, 0.9777, 0.9923], ["Ga", 0.0209, 0.7168, 0.9986], ["Ga", 0.2464, 0.4927, 0.0195], ["Ga", 0.4783, 0.2837, 0.0051], ["Ga", 0.766, 0.9971, 0.9854], ["Ga", 0.4828, 0.7602, 0.0087], ["Ga", 0.7791, 0.4524, 0.0028], ["O", 0.8282, 0.9058, 0.815], ["B", 0.5323, 0.3718, 0.5551], ["N", 0.5255, 0.1711, 0.7647], ["O", 0.558, 0.7994, 0.8266], ["N", 0.1679, 0.535, 0.8248], ["N", 0.1933, 0.5825, 0.6621], ["B", 0.8043, 0.908, 0.6299], ["O", 0.3213, 0.4531, 0.6306], ["Si", 0.6357, 0.6824, 0.8228], ["O", 0.0921, 0.9387, 0.7744], ["B", 0.9635, 0.2107, 0.5626], ["O", 0.9724, 0.7753, 0.7926], ["N", 0.7803, 0.6935, 0.8079], ["B", 0.6051, 0.0828, 0.5574], ["B", 0.4117, 0.9138, 0.6255], ["B", 0.825, 0.6926, 0.5012], ["O", 0.4587, 0.6544, 0.5494], ["B", 0.5298, 0.7163, 0.5744], ["B", 0.1234, 0.4145, 0.8271], ["B", 0.2343, 0.6674, 0.7446], ["O", 0.7111, 0.9478, 0.8729], ["O", 0.2339, 0.0943, 0.5263], ["B", 0.4214, 0.1729, 0.7391], ["B", 0.3598, 0.5913, 0.5429], ["O", 0.764, 0.1198, 0.9502], ["B", 0.2589, 0.1468, 0.4908], ["B", 0.0998, 0.2069, 0.6182], ["O", 0.1613, 0.2065, 0.9073], ["B", 0.0093, 0.8575, 0.7643], ["B", 0.1455, 0.1142, 0.5535], ["N", 0.4592, 0.3304, 0.5206], ["B", 0.8592, 0.7909, 0.8066], ["O", 0.0252, 0.6999, 0.677], ["B", 0.1415, 0.6765, 0.6839], ["B", 0.518, 0.5218, 0.6805], ["B", 0.0519, 0.683, 0.9173], ["O", 0.6714, 0.4886, 0.9557], ["B", 0.7721, 0.9833, 0.8391], ["O", 0.5754, 0.2961, 0.961], ["N", 0.6146, 0.5588, 0.711], ["Si", 0.042, 0.2435, 0.771], ["O", 0.7691, 0.0996, 0.8288], ["B", 0.0172, 0.6257, 0.6004], ["B", 0.0613, 0.2949, 0.6875], ["O", 0.1197, 0.0396, 0.7129], ["O", 0.3435, 0.9849, 0.6015], ["N", 0.5425, 0.1188, 0.5226], ["O", 0.2613, 0.6997, 0.7836], ["B", 0.7049, 0.4542, 0.5179], ["B", 0.3839, 0.8756, 0.4701], ["O", 0.3774, 0.8012, 0.6355], ["O", 0.6226, 0.5326, 0.5039], ["N", 0.6639, 0.3693, 0.5469], ["B", 0.7518, 0.2899, 0.5559], ["B", 0.0785, 0.2786, 0.8904], ["B", 0.58, 0.4053, 0.9466], ["O", 0.0149, 0.2746, 0.7249], ["O", 0.5521, 0.6182, 0.9934], ["O", 0.4139, 0.8788, 0.4307], ["B", 0.1217, 0.0377, 0.7531], ["O", 0.9724, 0.4427, 0.5474], ["O", 0.0881, 0.1586, 0.9735], ["O", 0.9264, 0.1942, 0.7943], ["O", 0.778, 0.5029, 0.7732], ["B", 0.2536, 0.0495, 0.6174], ["O", 0.3755, 0.0612, 0.7477], ["O", 0.7573, 0.2911, 0.9069], ["O", 0.6137, 0.1398, 0.9], ["O", 0.1845, 0.184, 0.462], ["B", 0.6332, 0.6134, 0.4739], ["B", 0.4279, 0.3889, 0.6253], ["O", 0.582, 0.1597, 0.6713], ["N", 0.7901, 0.7076, 0.6957], ["B", 0.153, 0.094, 0.6787], ["N", 0.1087, 0.6401, 0.4482], ["O", 0.5908, 0.8055, 0.5566], ["O", 0.326, 0.5811, 0.9467], ["B", 0.4193, 0.8716, 0.9309], ["O", 0.5293, 0.9462, 0.7791], ["B", 0.044, 0.6975, 0.4786], ["O", 0.3923, 0.2435, 0.7087], ["O", 0.542, 0.6927, 0.6143], ["B", 0.0119, 0.4084, 0.5853], ["O", 0.3869, 0.8573, 0.972], ["B", 0.8589, 0.779, 0.9364], ["O", 0.484, 0.4616, 0.9296], ["B", 0.2551, 0.7528, 0.8965], ["O", 0.901, 0.6586, 0.5997], ["O", 0.2579, 0.6059, 0.5641], ["B", 0.8669, 0.3409, 0.9017], ["B", 0.8343, 0.7361, 0.5794], ["O", 0.0848, 0.7789, 0.5052], ["B", 0.6983, 0.6902, 0.8999], ["O", 0.6798, 0.9878, 0.5521], ["O", 0.8138, 0.4588, 0.5018], ["O", 0.5197, 0.9354, 0.9234], ["O", 0.8821, 0.4608, 0.8948], ["Si", 0.6382, 0.5033, 0.7592], ["B", 0.7128, 0.182, 0.92], ["N", 0.9657, 0.7176, 0.9462], ["O", 0.2383, 0.8089, 0.5505], ["O", 0.9535, 0.8596, 0.7284], ["N", 0.4253, 0.6084, 0.6685], ["Si", 0.4809, 0.2644, 0.6707], ["B", 0.8092, 0.1753, 0.7996], ["O", 0.3804, 0.395, 0.4535], ["O", 0.0957, 0.3566, 0.7933], ["O", 0.8902, 0.3671, 0.9788], ["B", 0.6168, 0.6038, 0.9608], ["O", 0.4453, 0.9376, 0.4991], ["O", 0.0023, 0.4194, 0.4766], ["B", 0.4497, 0.7038, 0.6413], ["O", 0.9071, 0.528, 0.829], ["B", 0.3893, 0.4814, 0.9537], ["B", 0.9338, 0.4359, 0.5089], ["B", 0.6152, 0.2581, 0.769], ["B", 0.1434, 0.6216, 0.8553], ["O", 0.4082, 0.2611, 0.6291], ["O", 0.6367, 0.6924, 0.9357], ["N", 0.0461, 0.5044, 0.611], ["B", 0.528, 0.9117, 0.8178], ["N", 0.5137, 0.4083, 0.6638], ["N", 0.0226, 0.2831, 0.5934], ["N", 0.8412, 0.221, 0.5549], ["O", 0.9626, 0.2661, 0.901], ["N", 0.1755, 0.7199, 0.9286], ["B", 0.4612, 0.2089, 0.5106], ["O", 0.5023, 0.9939, 0.847], ["B", 0.5278, 0.0221, 0.493], ["N", 0.1689, 0.1201, 0.5957], ["N", 0.2795, 0.8114, 0.4778], ["B", 0.7036, 0.6379, 0.7013], ["O", 0.575, 0.5848, 0.7938], ["O", 0.2399, 0.0376, 0.6578], ["B", 0.3963, 0.4142, 0.4958], ["O", 0.3557, 0.8199, 0.9013], ["O", 0.4887, 0.4178, 0.5877], ["O", 0.2269, 0.7099, 0.8601], ["N", 0.0381, 0.6156, 0.8808], ["O", 0.8969, 0.878, 0.6533], ["B", 0.484, 0.0502, 0.7672], ["O", 0.8599, 0.8953, 0.4408], ["O", 0.3784, 0.1704, 0.4822], ["Si", 0.6098, 0.0642, 0.6366], ["O", 0.5632, 0.6142, 0.4422], ["B", 0.2196, 0.6346, 0.9551], ["O", 0.5956, 0.1346, 0.5938], ["O", 0.8174, 0.8639, 0.9612], ["B", 0.2185, 0.5839, 0.7895], ["Si", 0.9141, 0.7839, 0.6896], ["O", 0.215, 0.5446, 0.7499], ["O", 0.5203, 0.9523, 0.6379], ["O", 0.24, 0.0469, 0.9446], ["Si", 0.5852, 0.0064, 0.8865], ["O", 0.725, 0.6985, 0.4743], ["O", 0.2026, 0.7359, 0.7138], ["O", 0.8056, 0.7421, 0.9004], ["O", 0.0314, 0.1328, 0.5408], ["O", 0.7397, 0.007, 0.6399], ["O", 0.6448, 0.6349, 0.8689], ["O", 0.9245, 0.6703, 0.4812], ["O", 0.5826, 0.3726, 0.7603], ["O", 0.1537, 0.5992, 0.9878], ["O", 0.0749, 0.4074, 0.6751], ["B", 0.6806, 0.8769, 0.5683], ["B", 0.1069, 0.4921, 0.6486], ["B", 0.2037, 0.8047, 0.5113], ["O", 0.5981, 0.03, 0.4596], ["N", 0.1002, 0.1997, 0.6616], ["B", 0.1596, 0.138, 0.9417], ["B", 0.9393, 0.5359, 0.8689], ["O", 0.114, 0.3645, 0.8644], ["O", 0.0961, 0.7132, 0.5912], ["O", 0.1404, 0.1404, 0.7741], ["O", 0.8063, 0.7106, 0.5396], ["B", 0.3133, 0.5488, 0.6547], ["N", 0.776, 0.8395, 0.5943], ["B", 0.1987, 0.7096, 0.5705], ["O", 0.3612, 0.4081, 0.9857], ["O", 0.7306, 0.2396, 0.7783], ["O", 0.3565, 0.5179, 0.5099], ["B", 0.8271, 0.573, 0.8024]]}, "definitions": "The barrier for holes is the channel's valence edge less the insulator's, and that for electrons is the insulator's conduction edge less the channel's. By our own rule, the glass's valence edge passes over one filled level for every 20 anions, which in oxides usually puts it 0.2 to 0.7 eV under the highest, and with nitrogen can put it further. Its conduction edge passes over up to as many empty levels that are spread over fewer than ten atoms.", "run_times": ["r²SCAN and HSE06 on the channel's crystal in our DFT code (8 atoms): 46 s on 16 vCPUs (Intel Xeon).", "melt, quench and vibrations of the glass with PET-MAD, 6 runs (135 atoms): 2,641 to 3,472 s each on 4 vCPUs (AMD EPYC).", "r²SCAN relaxation of the glass in our DFT code, 6 runs (135 atoms): 165 to 1,477 s each on 16 vCPUs (AMD EPYC, Intel Xeon).", "levels of the glass in our DFT code, once with HSE06 and twice with dielectric-dependent PBE0, 6 runs (135 atoms): 257 to 889 s each on 16 vCPUs (AMD EPYC, Intel Xeon).", "melt and quench of the insulator on the channel with PET-MAD, 10 runs (270 atoms): 627 to 1,609 s each on 16 vCPUs (AMD EPYC, Intel Xeon).", "r²SCAN relaxation of the stack in our DFT code, 10 runs (270 atoms): 295 to 1,028 s each on 16 vCPUs (AMD EPYC, Intel Xeon)."]}